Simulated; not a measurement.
{"formula": "ScAu3Al", "space_group": "C2/m", "property": "optical response and colour of a metal", "method": {"name": "r²SCAN", "program": "dft", "known_error": "In our tests on 21 metals, its reflectance near 633 nm missed the measured one by 4 percentage points in the median, but by 19 to 28 in copper, TiN and AuAl₂, and in an earlier test by 38 in VN."}, "notes": ["The spectrum is that of independent particles, without local fields or spin–orbit coupling. The free electrons' damping isn't calculated, but taken as 0.1 eV. The transitions between bands are smeared by 0.1 eV, and their lifetimes, which would smooth peaks and dips, are left out.", "A reflectance is a flat surface's at normal incidence, and the colour is that of its mirror reflection in daylight. They and ε are means over polarisations. The film is free-standing and has that mean ε, and the sunlight is AM1.5G. The sphere is far smaller than the wavelength, and a value for a range is a mean over photon energy.", "r²SCAN puts the filled d bands of Au too high, so any transitions from them begin too low, in a true metal by some tenths of an eV.", "The lowest plasmon is taken as the first energy at which ε₁ rises through zero with an ε₂ under 2, or under 5 if that zero is sharp. The strongest peak of energy loss can lie far higher. Over 8 eV ε₁ often grazes zero, so the plasmon can be many eV wide, and another zero could have counted. Its energy hasn't been tested against measurement."], "values": {"unscreened_plasma_energy_of_free_electrons_eV": 4.49, "least_unscreened_plasma_energy_over_polarisations_eV": 2.87, "polarisation_of_plasmon_and_onset": "in the direction in which the crystal conducts best", "lowest_plasmon_eV": 11.79, "interband_onset_eV": null, "reflectance_percent": {"450 nm": 53, "550 nm": 56, "633 nm": 58, "650 nm": 58}, "permittivity_at_633_nm": {"ε1": -1.8, "ε2": 24}, "interband_ε2": {"0.5 eV": 39, "0.75 eV": 32, "1 eV": 31, "1.25 eV": 32, "1.5 eV": 28, "2 eV": 23, "3 eV": 13, "5 eV": 9.1}, "plasmonic_quality_−ε1/ε2_at_633_nm": 0.08, "colour_CIELAB": {"L*": 80, "a*": 0, "b*": 3, "C*": 3}, "sunlight_absorbed_by_an_opaque_piece_percent": 40, "daylight_through_a_10_nm_film_percent": 21, "width_of_hyperbolic_range_eV": 0.0, "absorption_of_a_small_sphere_in_water_um2_per_um3": {"400 to 700 nm": 16, "700 to 1350 nm": 4.7}, "mean_interband_ε2_from_800_to_2500_nm": 32}, "structure": {"cell": {"a": 14.559, "b": 4.877, "c": 4.92, "beta": 92.31}, "sites": [["Sc", "4i", 0.1496, 0, 0.2721], ["Au", "4i", 0.0536, 0, 0.7584], ["Au", "4i", 0.2506, 0, 0.7915], ["Au", "4i", 0.4477, 0, 0.7458], ["Al", "4i", 0.361, 0, 0.2518]], "relaxed_in": "r²SCAN", "starting_structure": "a calculated one from the Alexandria database"}, "ground_state": {"method": "r²SCAN", "program": "dft", "energy_above_hull_meV_per_atom": 33, "magnetic_order": "none"}, "notes_on_the_results": {"notes": ["The free electrons' plasma energy is 4.49 eV (5.7 along b, 4.5 along c and 2.9 perpendicular to the bc plane). The plasmon is given for light polarised in the direction in which the crystal conducts best. That polarisation's ε₁ first rises through zero at 3.63 eV, but with an ε₂ of 10 that is too damped to count as a plasmon. The lowest zero that is sharp, or has little loss, is the plasmon at 11.79 eV.", "For light polarised in the direction in which the crystal conducts best, the ε₂ of the transitions between bands is already over 1 at 0.3 eV, the lowest energy that is looked at, so no onset is given. A clear window, in which it stays under 1 just above the plasmon, is looked for only where the plasmon lies under 5 eV.", "At 633 nm, by axis, ε is −5.7 + 21i at 24° from c, −0.51 + 17i along b and 0.76 + 34i at 22° from a. Depending on the polarisation, the reflectance runs from 51 to 63%, a contrast of 12 points.", "The absorption of a small sphere of it in water has no strong, clear peak between 0.5 and 5 eV, but rises to 54 μm² per μm³ by 5 eV. The sphere's plasmon needs ε₁ near −3.5 and a small ε₂.", "From 0.42 eV to 1.98 eV, ε₁ is negative for one polarisation and positive for another, and that is the widest of several such stretches. But to count as hyperbolic it has to be larger in size than ε₂ in both, and no such range is 0.05 eV wide. Within that stretch it comes nearest at 0.90 eV, where ε is −26 + 32i along b and 23 + 29i perpendicular to the bc plane."]}, "run_times": {"this_property": ["r²SCAN single point with independent-particle optics (10 atoms, 324 k-points, 134 bands, k·p interpolation between the k-points): 2.8 min on 4 vCPUs (AMD EPYC)."]}}